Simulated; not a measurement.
{"material": "amorphous Si₇₁Mg₂₉ oxide", "family": "silicate glasses and oxynitrides", "design": {"base": "Si", "second": "Mg", "second_percent": 29, "third": null, "third_percent": 0, "fourth": null, "fourth_percent": 0, "nitrogen": 0}, "nominal_atomic_percent": {"Mg": 10.7, "O": 63.1, "Si": 26.2}, "method": "One cell of this glass, which learned potentials quenched from the melt and DFT then relaxed. One cell's values scatter about the glass's. Springs kept the hot anions from pairing. So fast a quench leaves more disorder than a real glass has, and the composition may really crystallise or unmix. VASP then calculated the cells in r²SCAN+rVV10 at one k-point, without spin. A cell counts as relaxed if no force is over 0.15 eV/Å. A learned potential proposes how the ions follow a strain or a field, and directions in which it slides are pinned. That can leave one cell's modulus a fifth too high. The moduli are Voigt's averages, an upper bound. Neighbours are counted within 1.32 times the cation's usual distance to its three nearest anions, and their means are over the cations. The mean bond length averages each kind of bond's median. The formation energy is from the elements' crystals and molecules, whose runs had their own cutoff and k-meshes, with no correction. The electrons' responses are plain r²SCAN's. The spectrum is of independent electrons on a finer mesh, with the empty bands raised by HSE06's shift. Tauc's line is fitted where α is 30,000 to 200,000 per cm, and no gap is given where it ends well below the cells' lowest transitions. The index is at 633 nm, from ε∞ in a finite field, with that spectrum's dispersion.", "check_against_measurements": {"summary": "Against measurements on dense films and bulk glasses of oxides and oxynitrides, this method's mean error, and its root-mean-square error in a change, were: density 1% low and 5% (45 cases); Young's modulus 18% low and 21% (29 cases); index 1% high and 3% (34 cases); dielectric constant κ 3% low and 37% (76 cases); Tauc gap 13% low and 23% (31 cases, and 1 with no value). Over amorphous materials of all sorts, they were 1% high and 2% for 50 bond lengths, and 1% high and 13% for 53 coordination numbers. No formation energy or thermal conductivity was compared.", "properties": {"density": {"bar": "met", "least_change_taken_as_resolved": "12%"}, "Young's modulus": {"bar": "missed, with an error in a change of 21% (23% among films), against a bar of 11% and 64% for predicting no change", "least_change_taken_as_resolved": "26%"}, "refractive index": {"bar": "missed, with an error in a change of 4.1% among films, against a bar of 3.5% and 19% for predicting no change", "least_change_taken_as_resolved": "7%"}, "dielectric constant κ": {"bar": "missed, with an error in a change of 37% (45% among films), against a bar of 15% and 90% for predicting no change", "least_change_taken_as_resolved": "57%"}, "Tauc gap": {"bar": "missed, with an error in a change of 23%, against a bar of 9% and 39% for predicting no change", "least_change_taken_as_resolved": "26%"}, "mean bond length": {"bar": "missed, with an error in a change of 2.7% among films, against a bar of 2% and 22% for predicting no change", "least_change_taken_as_resolved": "4%"}, "mean coordination number": {"bar": "missed, with an error in a change of 13% (15% among films), against a bar of 10% and 69% for predicting no change", "least_change_taken_as_resolved": "17%"}}}, "atoms_in_the_cell": {"Mg": 11, "O": 63, "Si": 26}, "density_g_per_cm3": 2.479, "youngs_modulus_gpa": 73.141, "mean_coordination": 4.081, "mean_bond_length_angstrom": 1.742, "formation_energy_ev_per_atom": -2.938, "static_dielectric_constant": 5.361, "refractive_index": 1.527, "tauc_gap_ev": 6.259, "bulk_modulus_gpa": 51.623, "shear_modulus_gpa": 28.936, "electronic_dielectric_constant": 2.304, "hse06_gap_between_levels_at_gamma_ev": 5.871, "failures": [], "structure_from_the_learned_potential": {"cubic_cell_side_angstrom": 11.064, "positions_angstrom": {"Mg": [[9.395, 8.536, 1.866], [1.17, 6.801, 3.035], [4.422, 5.281, 3.337], [6.168, 0.749, 4.858], [7.109, 2.687, 2.258], [8.445, 10.762, 7.206], [2.62, 5.61, 0.336], [3.83, 1.764, 7.672], [0.356, 3.965, 6.811], [1.216, 1.287, 8.747], [2.654, 5.02, 7.943]], "O": [[1.444, 7.114, 0.869], [4.163, 8.991, 7.589], [0.896, 2.005, 6.824], [6.339, 4.531, 2.833], [1.762, 8.061, 5.407], [8.986, 1.207, 0.181], [5.502, 6.985, 8.72], [6.519, 4.896, 10.038], [10.182, 3.007, 1.663], [8.023, 6.989, 9.661], [8.036, 8.157, 4.774], [10.578, 2.544, 9.643], [1.479, 8.925, 7.831], [7.896, 4.752, 5.07], [0.903, 4.538, 8.653], [2.825, 0.131, 8.015], [5.908, 7.493, 6.164], [10.363, 8.578, 6.058], [4.31, 8.792, 1.141], [8.107, 0.495, 5.46], [10.839, 9.199, 0.605], [3.846, 1.27, 2.486], [8.746, 1.211, 2.818], [1.665, 2.687, 2.187], [9.687, 4.919, 10.052], [7.674, 9.092, 7.296], [2.028, 1.285, 4.447], [3.472, 3.364, 4.025], [9.674, 10.101, 3.965], [10.431, 7.758, 3.428], [0.92, 4.246, 0.201], [4.79, 1.764, 5.875], [5.721, 7.566, 2.98], [9.755, 6.97, 0.679], [3.571, 6.577, 6.872], [0.609, 5.044, 2.7], [2.107, 10.117, 1.192], [9.59, 4.168, 7.015], [3.361, 3.59, 6.811], [6.797, 2.467, 4.173], [1.415, 5.501, 6.252], [6.005, 10.005, 4.212], [2.735, 2.427, 9.224], [10.824, 7.295, 9.665], [5.294, 4.46, 5.2], [4.201, 0.198, 0.09], [0.778, 0.123, 10.188], [4.04, 6.128, 1.581], [9.228, 0.577, 8.613], [7.694, 9.08, 2.255], [10.506, 1.406, 4.73], [7.841, 2.673, 9.474], [0.876, 10.568, 5.885], [6.094, 7.144, 0.276], [6.994, 4.264, 7.523], [8.274, 6.513, 6.888], [3.501, 4.891, 9.805], [2.902, 6.286, 4.123], [3.047, 9.227, 9.926], [5.216, 2.904, 9.015], [4.059, 2.876, 0.418], [11.014, 0.432, 1.699], [6.182, 1.534, 1.189]], "Si": [[3.445, 9.856, 0.309], [0.015, 4.077, 9.863], [3.842, 3.307, 9.936], [2.875, 9.651, 8.358], [6.688, 8.839, 3.432], [0.157, 7.674, 0.146], [6.685, 3.665, 8.988], [9.685, 8.593, 4.571], [2.715, 2.116, 3.257], [0.863, 9.033, 6.342], [9.129, 1.709, 9.687], [4.631, 1.451, 1.046], [8.262, 4.889, 6.655], [7.49, 7.831, 6.395], [9.776, 1.439, 1.553], [0.702, 10.607, 0.558], [0.831, 1.078, 5.521], [4.221, 3.247, 5.525], [9.197, 0.568, 4.294], [0.548, 3.794, 1.786], [5.037, 7.393, 1.48], [9.447, 6.496, 10.161], [2.414, 6.555, 5.622], [6.478, 6.509, 9.924], [6.654, 4.056, 4.345], [4.818, 7.544, 7.355]]}}, "structure_relaxed_by_dft": {"cubic_cell_side_angstrom": 11.034, "positions_angstrom": {"Mg": [[9.346, 8.493, 1.839], [1.17, 6.792, 3.015], [4.415, 5.27, 3.322], [6.133, 0.75, 4.848], [7.09, 2.691, 2.24], [8.391, 10.748, 7.199], [2.619, 5.601, 0.325], [3.77, 1.766, 7.635], [0.363, 3.952, 6.78], [1.196, 1.28, 8.736], [2.639, 5.031, 7.919]], "O": [[1.443, 7.095, 0.866], [4.161, 8.968, 7.581], [0.923, 2.003, 6.811], [6.32, 4.53, 2.806], [1.767, 8.06, 5.387], [8.967, 1.194, 0.18], [5.473, 6.952, 8.708], [6.519, 4.867, 10.017], [10.148, 2.998, 1.662], [8.0, 6.972, 9.612], [8.01, 8.129, 4.754], [10.568, 2.53, 9.623], [1.47, 8.885, 7.826], [7.891, 4.749, 5.035], [0.899, 4.54, 8.618], [2.8, 0.126, 8.006], [5.902, 7.453, 6.151], [10.333, 8.517, 6.045], [4.325, 8.778, 1.151], [8.065, 0.533, 5.472], [10.805, 9.173, 0.603], [3.853, 1.264, 2.477], [8.704, 1.213, 2.821], [1.668, 2.681, 2.168], [9.651, 4.896, 10.013], [7.659, 9.059, 7.281], [2.022, 1.263, 4.424], [3.463, 3.356, 4.008], [9.635, 10.094, 3.999], [10.409, 7.759, 3.396], [0.915, 4.248, 0.201], [4.766, 1.765, 5.867], [5.725, 7.53, 2.986], [9.728, 6.942, 0.665], [3.556, 6.564, 6.847], [0.59, 5.034, 2.706], [2.106, 10.084, 1.219], [9.563, 4.104, 6.994], [3.341, 3.607, 6.79], [6.765, 2.466, 4.154], [1.391, 5.503, 6.217], [5.987, 9.968, 4.236], [2.709, 2.43, 9.199], [10.802, 7.274, 9.619], [5.283, 4.466, 5.177], [4.182, 0.2, 0.078], [0.782, 0.13, 10.187], [4.026, 6.112, 1.574], [9.257, 0.558, 8.582], [7.668, 9.087, 2.256], [10.475, 1.434, 4.722], [7.827, 2.64, 9.423], [0.836, 10.541, 5.888], [6.094, 7.112, 0.288], [6.971, 4.248, 7.487], [8.281, 6.481, 6.866], [3.494, 4.89, 9.767], [2.902, 6.276, 4.1], [3.026, 9.182, 9.917], [5.198, 2.894, 8.982], [4.051, 2.879, 0.416], [10.98, 0.422, 1.73], [6.184, 1.531, 1.157]], "Si": [[3.438, 9.825, 0.322], [0.018, 4.069, 9.83], [3.829, 3.304, 9.902], [2.863, 9.616, 8.349], [6.683, 8.81, 3.448], [0.16, 7.655, 0.133], [6.673, 3.644, 8.955], [9.662, 8.573, 4.558], [2.712, 2.103, 3.242], [0.851, 9.002, 6.336], [9.122, 1.69, 9.656], [4.628, 1.45, 1.029], [8.252, 4.857, 6.626], [7.484, 7.795, 6.381], [9.742, 1.427, 1.561], [0.701, 10.576, 0.584], [0.827, 1.075, 5.506], [4.211, 3.254, 5.511], [9.158, 0.593, 4.304], [0.541, 3.787, 1.784], [5.038, 7.37, 1.488], [9.422, 6.475, 10.113], [2.405, 6.55, 5.596], [6.463, 6.482, 9.9], [6.642, 4.059, 4.32], [4.809, 7.518, 7.337]]}}, "run_times": ["melt and quench on the learned potential PET-MAD-S 1.6 (with VASP's single points, to correct its pressure), 6 runs (98 to 100 atoms): 6,763 to 7,329 s each on 4 vCPUs (AMD EPYC).", "r²SCAN+rVV10 relaxation in VASP, 6 runs (98 to 100 atoms): 259 to 435 s each on 16 vCPUs (AMD EPYC).", "r²SCAN response to a field in VASP, 4 runs (98 to 100 atoms): 782 to 1,646 s each on 16 vCPUs (AMD EPYC, Intel Xeon).", "r²SCAN+rVV10 force constants in VASP, 4 runs (98 to 100 atoms): 398 to 797 s each on 16 vCPUs (AMD EPYC, Intel Xeon).", "r²SCAN+rVV10 elastic constants in VASP, 6 runs (98 to 100 atoms): 650 to 932 s each on 16 vCPUs (AMD EPYC, Intel Xeon).", "HSE06 levels in VASP, 4 runs (98 to 100 atoms): 99 to 180 s each on 16 vCPUs (AMD EPYC, Intel Xeon).", "r²SCAN optical spectrum in VASP, 4 runs (98 to 100 atoms): 360 to 503 s each on 16 vCPUs (AMD EPYC).", "r²SCAN response to a field in VASP (again, by damped steps, as the Born charges had missed their sum rule) (100 atoms): 1,748 s on 16 vCPUs (AMD EPYC)."]}